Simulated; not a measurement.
{"what": "Modifying a surface, as before an etch: added F, on bare Cu(111)", "coverage": "9 F atoms in the cell, which is 13.7 per nm², or 3/4 for each (1×1) cell of the unreconstructed face", "series": "The coverage changes, through 1, 3, 4, 6, 9, 12 and 18 in the cell.", "method": "Plane-wave PAW DFT in our DFT code, with a smooth cutoff centred on 570 eV, a shifted 4×4 mesh, a dipole correction, and Gaussian smearing of 0.2 eV, extrapolated to zero. Slabs and gases were relaxed in r²SCAN+rVV10. RPBE and rev-vdW-DF2 are single points on the r²SCAN+rVV10 structures and lattice, and of those only rev-vdW-DF2 has dispersion. The cell keeps the untreated lattice, so a modified layer can be strained. Energies have no zero-point, thermal or spin–orbit terms, and none is a barrier. Each slab's energy had a search for lower electronic states, spin-polarised ones included. Each gas is the lowest of a few shapes, in each functional's own lowest spin, which needn't be the measured ground state.", "starting_surface": "Cu₆₀, over 65.9 Å². The slab was cut from the bulk crystal, with 5 atomic layers. The lowest 2 are held at the bulk's places.", "search": "Basin hopping with short anneals, on the learned potentials PET-MAD-XS and PET-MAD-S (1.6), which have no spin, tried 10,843 structures, with the added atoms on the surface, in its bonds and beneath it. From the lowest, 200 more were tried on another learned potential. The lowest structures on like materials, at a lower coverage (repeated at other sites) and with other added elements were also tried here, first on a learned potential. The surface's own atoms could move, but none was added or lost. A structure didn't count if a molecule had come off, if two like added atoms had bonded, if one lay among the held atoms, or if it stood over 6 Å above the starting top. DFT calculated 20 of them and relaxed 4, with PET-MAD-S choosing the optimiser's steps. DFT ranked them without spin, apart from the few that had a search for lower states, and then tried 17 of the others again with spin. The lowest in this cell needn't be the real surface's form, nor one that it can reach.", "known_errors": "This kind's check against measurements passed for structures, and missed for energies and levels. In r²SCAN+rVV10, 25 bond lengths of adatoms on metals, Si and Ge were off by a mean 1.3% (0.03 Å), and the commonest site was right in all 30 layers, though for I on Ni(100) the lowest structure was a rebuilt one, and not the measured overlayer. It overbound H, O, Cl and I on metals by a mean 12% of the bond to the free atom (0.41 eV in 14 cases, against a mark of 8%), and by 28% in the four with a halogen. On those 14, rev-vdW-DF2 erred by 12% and RPBE by 5%. They take the lowest calculated coverage, which can be below the measured one. In r²SCAN+rVV10, eight changes of a work function, ionisation energy or electron affinity were off by a mean 38% (0.51 eV, against a mark of 25%), and 11 of 12 measured signs were right. The largest error was 87% (2.6 eV), for O on diamond, where the search found a rebuilt layer that the real surface needn't have. Against nine measured enthalpies of reactions among main-group gases, the bare electronic energies were off by a mean 2% (0.16 eV) in r²SCAN+rVV10, 8% in RPBE, 5% in rev-vdW-DF2 and 2% in HSE06. Against four of tungsten's fluorides, which also lack spin–orbit coupling, r²SCAN+rVV10 overbound by a mean 7% (0.9 eV). Removal energies haven't been checked against measurements, and aren't etch rates. They can jump by several eV between coverages, with how well the hole heals. Of about 1,600 whose remaining atoms another calculation also reached, a fifth were over 10% lower with the rest in its lowest known form. RPBE's removal energies can be far below the others'. In one test each on Si, TiN and HfO₂, relaxing the slabs in RPBE at its own volume raised them by 1, 5 and 19% (up to 0.65 eV), which closed under a fifth of that difference. A second search, twice as hard and from another seed, ended over 0.05 eV a cell above or below the first in 3 of 78 plain overlayers, and in 33 of 76 rebuilt layers. Those 33 differed by a median 3% of the mean reaction energy (0.04 eV), and four by over 10%. On the same structures and one k-point, VASP differed from our DFT code by a mean 0.7% in both 173 reaction energies (0.01 eV) and 100 removal energies (0.03 eV). Lower structures can still have been missed. A rebuilt layer's shift of levels depends on the structure that its search ended in, which all the methods share. In 76 such layers a second search moved it by a mean 22% (0.24 eV) in r²SCAN+rVV10, and by up to 2 eV, with a change of sign. It moved 78 plain overlayers' shifts by a mean 4%, and seven of those by 0.05 to 0.5 eV.", "lowest_structure_in_r²SCAN+rVV10": "Back bonds broken in the cell: 15. Added atoms that lie beneath a neighbour: 1. Atoms other than H, N, O, S and halogens that lie over 1.2 Å from the starting places that they best match: 2 Cu (up to 2.2 Å; 2 lifted by over 1.5 Å, and at most 2.1).", "reaction_energies_eV (negative is downhill)": [{"reaction": "1/2 F₂(g) → F(surface)", "mean_from_the_starting_surface": {"r²SCAN+rVV10": -2.97, "RPBE": -2.28, "rev-vdW-DF2": -2.6}, "methods_on_its_sign": "they agree", "mean_from_6_to_9_in_the_cell": {"r²SCAN+rVV10": -2.73, "RPBE": -2.15, "rev-vdW-DF2": -2.35}}, {"reaction": "F(g) → F(surface)", "mean_from_the_starting_surface": {"r²SCAN+rVV10": -3.83, "RPBE": -3.26, "rev-vdW-DF2": -3.77}, "methods_on_its_sign": "they agree"}, {"reaction": "HF(g) → F(surface) + 1/2 H₂(g)", "mean_from_the_starting_surface": {"r²SCAN+rVV10": -0.16, "RPBE": 0.42, "rev-vdW-DF2": 0.11}, "methods_on_its_sign": "they disagree"}], "taking_off_an_atom": {"about": "The energy to take one atom of the surface into the gas, alone or with ligands from within 5 Å. PET-MAD-S ranked up to 12 unlike atoms that have enough within that reach, mostly with only their own and the nearest others, and DFT relaxed what the easiest of those left behind. That had no further search, so each value is an upper bound on its reaction's energy in this cell. A lone atom was taken from a modified site. Bonds and moves are net changes, since a like atom can drop into the hole. Only these products were tried.", "from_this_surface": [{"leaves_as": "Cu(g)", "its_unpaired_electrons_in_r²SCAN+rVV10": 1, "energy_eV": {"r²SCAN+rVV10": 4.48, "RPBE": 2.98, "rev-vdW-DF2": 3.83}, "methods_on_the_sign": "they agree", "bonds_cut": {"Cu–Cu": 7, "Cu–F": 4}, "atoms_tried": 7, "largest_move_of_the_rest_Å": 0.26}, {"leaves_as": "CuF(g)", "its_unpaired_electrons_in_r²SCAN+rVV10": 0, "energy_eV": {"r²SCAN+rVV10": 4.03, "RPBE": 2.1, "rev-vdW-DF2": 3.13}, "methods_on_the_sign": "they agree", "bonds_cut": {"Cu–Cu": 9, "Cu–F": 2}, "its_ligands": "It had 1 of its 1 ligand already.", "atoms_tried": 7, "largest_move_of_the_rest_Å": 0.19}, {"leaves_as": "CuF₂(g)", "its_unpaired_electrons_in_r²SCAN+rVV10": 1, "energy_eV": {"r²SCAN+rVV10": 3.66, "RPBE": 1.84, "rev-vdW-DF2": 2.86}, "methods_on_the_sign": "they agree", "bonds_cut": {"Cu–F": 5}, "net_bonds_gained_by_the_rest": {"Cu–F": -1, "Cu–Cu": 1}, "its_ligands": "It had 2 of its 2 ligands already.", "atoms_tried": 7, "largest_move_of_the_rest_Å": 0.78}], "from_the_starting_surface": [{"leaves_as": "Cu(g)", "its_unpaired_electrons_in_r²SCAN+rVV10": 1, "energy_eV": {"r²SCAN+rVV10": 5.08, "RPBE": 3.77, "rev-vdW-DF2": 4.41}, "methods_on_the_sign": "they agree", "bonds_cut": {"Cu–Cu": 9}, "atoms_tried": 1, "largest_move_of_the_rest_Å": 0.04}]}, "the_modified_layer": {"about": "All in r²SCAN+rVV10, as means over each group. For the surface's own atoms, two numbers are the values before and after the modification. Bonds are judged by distance. A back bond joins two of the starting surface's atoms, other than H and terminal groups, and counts as broken once it's 25% longer or another atom has gone into it. ICOHP (more negative for a stronger covalent bond, and not a bond energy) and the bond order ICOBI come from our DFT code's own, still provisional projection, and compare only between bonds of the same elements. Bader's charges are left out where their basins are in doubt. Löwdin's depend on the projection, and show only trends.", "added_atoms": [{"atoms": "5 F, bonded to 3 Cu", "height_over_those_Å": 0.99, "Bader_charge_e": -0.7, "Löwdin_charge_e": -0.65, "F–Cu": {"length_Å": 2.043, "range_Å": [1.93, 2.39], "ICOHP_eV": -1.25, "ICOBI": 0.14}}, {"atoms": "3 F, bonded to 2 Cu", "height_over_those_Å": 0.82, "Bader_charge_e": -0.69, "Löwdin_charge_e": -0.64, "F–Cu": {"length_Å": 1.877, "ICOHP_eV": -1.99, "ICOBI": 0.23}}, {"atoms": "1 F, bonded to 5 Cu, with at least one of those over 0.6 Å above it", "height_over_those_Å": -0.24, "Bader_charge_e": -0.78, "Löwdin_charge_e": -0.7, "F–Cu": {"length_Å": 2.293, "range_Å": [2.08, 2.48], "ICOHP_eV": -0.64, "ICOBI": 0.07}}], "lowest_and_highest_added_atom_over_the_starting_top_Å": [0.25, 3.04], "mean_distance_to_the_nearest_like_added_atom_Å": {"F": 2.72}, "the_surface's_atoms": [{"atoms": "9 Cu, bonded to 1 F of the added atoms", "rise_Å": -0.03, "Bader_charge_e": [-0.02, 0.26], "change_of_Löwdin_charge_e": 0.23, "back_bonds_an_atom": {"before": 9.3, "kept": 8.7, "broken": 0.7}, "kept_back_bonds": {"to": "Cu", "length_Å": [2.513, 2.52], "ICOHP_eV": [-0.85, -0.82], "ICOBI": [0.12, 0.118]}}, {"atoms": "1 Cu, bonded to 3 F of the added atoms", "rise_Å": 0.0, "Bader_charge_e": [-0.03, 0.5], "change_of_Löwdin_charge_e": 0.4, "back_bonds_an_atom": {"before": 9.0, "kept": 7.0, "broken": 2.0}, "kept_back_bonds": {"to": "Cu", "length_Å": [2.511, 2.552], "ICOHP_eV": [-0.84, -0.77], "ICOBI": [0.12, 0.12]}}, {"atoms": "1 Cu, bonded to 4 F of the added atoms", "rise_Å": 0.12, "Bader_charge_e": [-0.03, 0.56], "change_of_Löwdin_charge_e": 0.45, "back_bonds_an_atom": {"before": 9.0, "kept": 7.0, "broken": 2.0}, "kept_back_bonds": {"to": "Cu", "length_Å": [2.511, 2.56], "ICOHP_eV": [-0.84, -0.71], "ICOBI": [0.12, 0.11]}}, {"atoms": "2 lifted Cu, bonded to 5 F of the added atoms", "rise_Å": 2.13, "Bader_charge_e": [-0.03, 1.35], "change_of_Löwdin_charge_e": 1.16, "size_of_the_Hirshfeld_moment_μB": [0, 0.71], "back_bonds_an_atom": {"before": 9.0, "kept": 1.0, "broken": 8.0}, "kept_back_bonds": {"to": "Cu", "length_Å": [2.517, 3.093], "ICOHP_eV": [-0.91, -0.08], "ICOBI": [0.133, 0.017]}}], "broken_back_bonds_in_the_cell": 15, "the_cell's_net_and_summed_absolute_moments_μB": {"after": [1.88, 1.9]}}, "levels_eV": {"work_function_before_and_after": {"r²SCAN+rVV10": [4.95, 6.08], "RPBE": [4.66, 6.01], "rev-vdW-DF2": [5.06, 6.5]}, "its_change": {"r²SCAN+rVV10": 1.14, "RPBE": 1.35, "rev-vdW-DF2": 1.44}}, "other_structures": {"others_that_r²SCAN+rVV10_relaxed_to_within_0.01_to_0.2_eV_a_cell": 0, "some_with_other_sites_or_bonds (which needn't be the next lowest)": [{"r²SCAN+rVV10_energy_above_this_one_eV_a_cell": 0.26, "added_atoms": "3 F bonded to 2 Cu; 3 F bonded to 3 Cu; 2 F bonded to 3 Cu, with at least one of those over 0.6 Å above it; 1 F bonded to 4 Cu, with at least one of those over 0.6 Å above it. Broken bonds of the surface's own: 14."}, {"r²SCAN+rVV10_energy_above_this_one_eV_a_cell": 1.4, "added_atoms": "6 F bonded to 3 Cu, in an fcc hollow; 3 F bonded to 3 Cu, in an hcp hollow. Broken bonds of the surface's own: 0."}]}, "structure": {"about": "Relaxed in r²SCAN+rVV10, in Cartesian Å, and without its 36 deepest atoms.", "cell": [[8.721, 0.0, 0.0], [-4.36, 7.553, 0.0], [0.0, 0.0, 28.0]], "added": ["F 3.60 5.03 13.23", "F 3.67 1.57 12.01", "F 8.04 0.93 12.01", "F 1.76 3.45 11.81", "F 1.77 6.60 11.81", "F 5.49 3.53 11.79", "F -3.23 6.52 11.79", "F -0.57 5.03 11.63", "F 3.55 5.03 10.44"], "others": ["Cu 3.63 3.41 12.32", "Cu 3.63 6.65 12.32", "Cu 1.43 5.03 10.32", "Cu 5.62 5.03 10.19", "Cu -0.81 3.76 10.17", "Cu -0.81 6.29 10.17", "Cu 1.41 2.48 10.16", "Cu 5.76 0.02 10.16", "Cu 5.77 2.50 10.14", "Cu 1.41 0.01 10.14", "Cu 3.59 1.23 10.13", "Cu 7.95 1.28 10.13", "Cu 2.92 5.03 8.24", "Cu 0.72 3.79 8.19", "Cu 0.73 6.26 8.19", "Cu -1.51 5.03 8.16", "Cu 7.26 2.51 8.16", "Cu -1.46 7.54 8.16", "Cu 0.73 1.27 8.16", "Cu 5.09 1.24 8.15", "Cu 2.91 2.52 8.15", "Cu 2.91 7.54 8.15", "Cu 5.08 3.76 8.12", "Cu 5.08 6.30 8.12"]}, "run_times": ["r²SCAN+rVV10 relaxation of the starting surface in our DFT code, with other functionals' single points (60 atoms): 831 s on 16 vCPUs (AMD EPYC).", "r²SCAN+rVV10 relaxations of a gas in our DFT code, with other functionals' single points, 7 runs (1 to 3 atoms): 29 to 1,851 s each on 8 vCPUs (AMD EPYC, Intel Xeon).", "relaxations with the treatment undone, on the learned potential PET-MAD-S (1.6): 25 s on 32 vCPUs (Intel Xeon 6975P-C).", "r²SCAN+rVV10 relaxations of the surfaces that products leave behind, in our DFT code, with other functionals' single points, 2 runs (59 to 66 atoms): 465 to 4,143 s each on 32 vCPUs (AMD EPYC).", "basin hopping on the learned potentials PET-MAD-XS and PET-MAD-S (1.6), 2 runs (69 atoms): 1,324 to 1,424 s each on 16 vCPUs (AMD EPYC).", "random changes to structures, with no calculation: 8 s on 4 vCPUs (AMD EPYC).", "relaxations with a learned potential, and not DFT, 4 runs (69 atoms): 1 to 25 s each on one shared H100.", "r²SCAN+rVV10 relaxations of a coverage's candidates in our DFT code, with other functionals' single points, 2 runs (69 atoms): 3,230 to 3,601 s each on 32 vCPUs (AMD EPYC)."]}